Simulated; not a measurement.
{"formula": "C8H7CuO2S", "space_group": "Pc", "property": "one free layer's structure and bands, and the energy to peel it off the crystal", "method": {"name": "r²SCAN+rVV10, with HSE06 for the gap that is marked so", "program": "dft", "known_error": "In our tests its exfoliation energies lay within the wide scatter of measurements for three crystals and 35% under the one measurement for a fourth, the gaps of 11 monolayers were on average a fifth narrower than tunnelling spectra give on a substrate (which itself narrows them), and the ionisation energies of three dichalcogenides were within 0.15 eV of the usual values on a substrate, so that with the narrow gaps their affinities came out 0.4 to 0.6 eV too large, while wide-gap BN's ionisation energy was 1.5 eV too small. Those tests were all without HSE06."}, "notes": ["The layer's values leave out spin–orbit coupling.", "The shortest contact between the crystal's layers is H–H.", "The layer was relaxed with about 14 Å of vacuum between its images, keeping its symmetry, and wasn't tested for distortions or unstable vibrations. Its cell is converged to about 0.3% by its stress, with any steps made between relaxations in fixed cells.", "The space group and the ground state are the bulk crystal's, as are the sizes of the errors in the later notes, though their warnings about the method hold for the layer too.", "The remaining notes are on the crystal's structure and ground state.", "r²SCAN+rVV10 puts Cu's and Ag's filled d levels too high, so such a compound's gap is typically 0.6 to 1.1 eV too narrow, and can close."], "caution": "Some of these results are doubtful; see the notes after them.", "structure": {"free_layer": {"layer_group_in_its_standard_setting": "p11a", "cell": {"a": 3.881, "b": 5.026, "gamma": 92.61}, "columns": ["element", "x", "y", "height_Å"], "atoms": [["Cu", 0.4849, 0.5046, -0.406], ["Cu", 0.9849, 0.0046, 0.406], ["H", 0.5211, 0.8387, -8.959], ["H", 0.8938, 0.6441, -8.849], ["H", 0.4841, 0.5017, -8.353], ["H", 0.2222, 0.4211, -5.84], ["H", 0.6092, 0.7304, -4.715], ["H", 0.2592, 0.5575, -3.443], ["H", 0.6431, 0.8654, -2.324], ["H", 0.1431, 0.3654, 2.324], ["H", 0.7592, 0.0575, 3.443], ["H", 0.1092, 0.2304, 4.715], ["H", 0.7222, 0.9211, 5.84], ["H", 0.9841, 0.0016, 8.353], ["H", 0.3938, 0.1441, 8.849], ["H", 0.0211, 0.3387, 8.959], ["C", 0.6458, 0.6836, -8.402], ["C", 0.888, 0.9917, -6.851], ["C", 0.9113, 0.0672, -5.42], ["C", 0.0972, 0.3007, -5.065], ["C", 0.7501, 0.9114, -4.426], ["C", 0.1187, 0.3761, -3.736], ["C", 0.7707, 0.9865, -3.095], ["C", 0.9545, 0.2209, -2.748], ["C", 0.4545, 0.7209, 2.748], ["C", 0.2707, 0.4865, 3.095], ["C", 0.6187, 0.8761, 3.736], ["C", 0.2501, 0.4114, 4.426], ["C", 0.5971, 0.8007, 5.065], ["C", 0.4113, 0.5672, 5.42], ["C", 0.388, 0.4917, 6.851], ["C", 0.1458, 0.1836, 8.402], ["O", 0.0278, 0.1168, -7.753], ["O", 0.6927, 0.7674, -7.034], ["O", 0.1927, 0.2674, 7.034], ["O", 0.5278, 0.6168, 7.753], ["S", 0.9743, 0.3386, -1.07], ["S", 0.4743, 0.8386, 1.07]], "relaxed_in": "r²SCAN+rVV10"}, "bulk_crystal": {"cell": {"a": 3.854, "b": 19.069, "c": 6.259, "beta": 125.39}, "sites": [["Cu", "2a", 0.0205, 0.0213, 0.0108], ["H", "2a", 0.0019, 0.4349, -0.0034], ["H", "2a", 0.1183, 0.2447, 0.2334], ["H", "2a", 0.2067, 0.3063, 0.9194], ["H", "2a", 0.2166, 0.1196, 0.3698], ["H", "2a", 0.3374, 0.4658, 0.3279], ["H", "2a", 0.3027, 0.1809, 0.0571], ["H", "2a", 0.7758, 0.4638, 0.1631], ["C", "2a", 0.0458, 0.438, 0.1842], ["C", "2a", 0.1104, 0.3577, 0.4913], ["C", "2a", 0.1585, 0.2829, 0.5677], ["C", "2a", 0.1601, 0.2302, 0.4137], ["C", "2a", 0.208, 0.2652, 0.8002], ["C", "2a", 0.2129, 0.1606, 0.4896], ["C", "2a", 0.2602, 0.1956, 0.8765], ["C", "2a", 0.2657, 0.1432, 0.723], ["O", "2a", 0.0763, 0.3664, 0.2674], ["O", "2a", 0.1032, 0.4057, 0.6163], ["S", "2a", 0.3613, 0.0554, 0.8407]], "relaxed_in": "r²SCAN+rVV10", "starting_structure": "a measured one from the Crystallography Open Database"}}, "values": {"exfoliation_energy_meV_per_Å2": 14.6, "exfoliation_energy_meV_per_atom": 8, "layer_band_gap_eV": 1.34, "layer_gap_is_direct": true, "layer_valence_top_at": "Γ", "layer_conduction_bottom_at": "Γ", "layer_band_gap_hse06_eV": 2.29, "layer_ionisation_energy_eV": 4.38, "layer_electron_affinity_eV": 3.04, "layer_magnetic_order": "none", "layer_thickness_between_outermost_nuclei_Å": 17.92, "layer_strain_when_freed_percent": {"least": -1.6, "greatest": 0.7}, "layer_spacing_in_the_crystal_Å": 19.07, "shortest_contact_between_layers_Å": 2.22}, "ground_state": {"method": "r²SCAN+rVV10", "program": "dft", "energy_above_hull_meV_per_atom": 201, "magnetic_order": "none"}, "notes_on_the_results": {"notes": ["Where the edges lie is less sure than the gap, since other valleys may come close.", "In HSE06, by the DFT code, at the same positions and without spin–orbit coupling, the layer's gap is 2.29 eV, direct or nearly so. The crystal's gap in HSE06 is 2.22 eV."]}, "run_times": {"this_property": ["r²SCAN+rVV10 single point, 8 runs (38 atoms): from 16 s to 21 s (both of those: 60 k-points) on 16 vCPUs (AMD EPYC), summing to 2.4 min.", "r²SCAN+rVV10 relaxation in a fixed cell, 6 runs (38 atoms): from 29 s (30 k-points, cell with vacuum, 7 steps) to 99 s (60 k-points, 21 steps) on 16 vCPUs (AMD EPYC), summing to 4.5 min.", "r²SCAN+rVV10 single point with band energies, 2 runs (38 atoms, 30 k-points, cell with vacuum): 20 s (bands at 10 k-points) and 37 s (bands at 75 k-points) on 16 vCPUs (AMD EPYC).", "HSE06 single point with band energies, 2 runs (38 atoms): 54 s (20 k-points, bands at 3 k-points, cell with vacuum) and 60 s (42 k-points, bands at 2 k-points) on 32 vCPUs (AMD EPYC).", "Together these used 3.1 vCPU-hours."]}}